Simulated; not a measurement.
{"material": "amorphous Hf₇₄La₁₇Si₉ oxynitride with 30% N", "nominal_atomic_percent": {"Hf": 27.77, "La": 6.38, "N": 18.74, "O": 43.74, "Si": 3.38}, "how_its_cells_were_made": "The learned potential PET-MAD-S 1.6 cooled 6 melts of about 100 atoms (starting temperature 4300 to 4500 K) at 95 to 99 K/ps, with its pressure corrected to DFT's, to 45% of their starting temperature, and then to 300 K in a few ps. VASP, in r²SCAN+rVV10 without spin, then relaxed each glass's atoms and volume at 0 K. Springs kept the hot anions from pairing. So fast a quench leaves more disorder than a real glass has, and the composition may really crystallise or unmix.", "cells": 6, "density": {"method": "The volume that VASP's r²SCAN+rVV10 gave after the learned potential's quench.", "known_error": "It was 4% from the measured density (root mean square) in 45 oxide glasses and dense films.", "g_per_cm3": 8.51}, "thermal_conductivity": {"method": "Calculated by the harmonic theory of Allen and Feldman, in r²SCAN+rVV10 without spin, by our plane-wave PAW DFT code. That relaxed each cell's atoms again at its volume, to 0.003 eV/Å, and found its force constants by perturbation theory, at 500 eV and Γ. They were interpolated to 4×4×4 wavevectors, with the long-ranged forces of the Born charges. A mode's diffusivity sums its couplings to the others by the heat flux, and we gave that sum's delta function a Gaussian's standard deviation of 1.1 to 1.2 meV, which is four spacings of the lower half of the modes. The modes have Bose–Einstein statistics, and the structure is frozen at every temperature. Anharmonicity, the long free paths of sound waves, any electrons' heat and a film's interfaces are left out.", "known_error": "It usually reads low, and it failed its check on films. For about 55 bulk oxide glasses at room temperature, it gave a median 0.8 of the measured value, and 0.65 to 1.1 for eight in ten. About a quarter of those were measured as diffusivities, which we multiplied by our own heat capacities. For 19 oxide and nitride films the median was 0.8 too, but that range was 0.5 to 1.6, and it predicted the changes between one laboratory's films no better than assuming none. In–Zn and In–Ga–Zn oxides read 0.45 to 0.75, and no oxide of Hf or Zr could be checked. Other temperatures are nearly unchecked, and the cold values can be much lower still, as Si₃N₄'s was at 100 K.", "numerical_tests": "In tests on three to fourteen oxide cells each, other k-points, a higher cutoff or HSE06 moved the value at 300 K by under 2%. Twice the atoms moved Al₂O₃'s by 2%, and SiO₂'s by −1 ± 8%. VASP's force constants, with our own sum, agreed within 3% in two cells.", "at_300_k_w_per_m_k": 0.741, "its_standard_error_over_the_cells": 0.01, "by_cell_at_300_k_w_per_m_k": {"1": 0.784, "2": 0.729, "3": 0.733, "4": 0.714, "5": 0.703, "6": 0.78}, "thermal_diffusivity_at_300_k_mm2_per_s": 0.319, "by_temperature_w_per_m_k": {"100 K": 0.385, "150 K": 0.516, "200 K": 0.616, "250 K": 0.688, "300 K": 0.741, "400 K": 0.806, "500 K": 0.842, "600 K": 0.864}}, "minimum_thermal_conductivity": {"method": "Cahill and Pohl's formula, for comparison, with the speeds of sound from Voigt's averages of VASP's r²SCAN+rVV10 elastic constants. For those a learned potential proposed how the ions follow a strain.", "known_error": "For about 75 oxides and nitrides, the value at 300 K was a median 1.0 times the measured one, and 0.7 to 1.6 for eight in ten. Such cells' Young's moduli average about a fifth under the measured ones, so the speeds are probably a tenth low.", "longitudinal_and_transverse_speeds_km_per_s": [4.6, 2.39], "at_300_k_w_per_m_k": 0.84, "at_high_temperature_w_per_m_k": 0.92}, "thermodynamics": {"method": "Our harmonic sums over the same r²SCAN+rVV10 modes of our DFT code, at constant volume.", "known_error": "They weren't checked against measurements. They leave out anharmonicity, expansion, the glass transition and the configurational entropy.", "heat_capacity_j_per_g_k": {"100 K": 0.122, "150 K": 0.175, "200 K": 0.217, "250 K": 0.249, "300 K": 0.273, "400 K": 0.303, "500 K": 0.321, "600 K": 0.332}, "vibrational_entropy_at_300_k_j_per_k_and_mole_of_atoms": 21.1, "zero_point_energy_mev_per_atom": 68.0}, "vibrations": {"method": "Our sums over the same harmonic r²SCAN+rVV10 modes and Allen–Feldman diffusivities of our DFT code, with the cells pooled. A participation ratio is 1 where all atoms share a mode's energy equally.", "known_error": "They weren't checked against measurements. In four cells of various glasses, VASP's wavenumbers agreed within about 5 cm⁻¹ (root mean square). So small a cell describes the lowest band poorly, and overstates a localised mode's participation ratio.", "columns": ["per cent of the modes", "their mean diffusivity in mm²/s", "per cent of the conductivity at 300 K", "their mean participation ratio at Γ", "per cent of the infrared intensity at Γ, by the Born charges of every cell"], "by_wavenumber_per_cm": {"0 to 100": [11.7, 0.499, 23.9, 0.23, 1.1], "100 to 200": [20.7, 0.345, 28.5, 0.29, 5.2], "200 to 300": [13.7, 0.22, 11.1, 0.3, 14.0], "300 to 400": [12.5, 0.288, 11.8, 0.29, 27.3], "400 to 500": [12.8, 0.302, 11.0, 0.29, 19.3], "500 to 600": [11.4, 0.289, 8.0, 0.27, 13.4], "600 to 700": [7.0, 0.283, 3.9, 0.24, 7.6], "700 to 800": [5.2, 0.176, 1.5, 0.14, 4.1], "800 to 900": [2.9, 0.063, 0.2, 0.06, 3.2], "900 to 1000": [1.9, 0.086, 0.2, 0.05, 3.8], "1000 to 1100": [0.3, 0.064, 0.0, 0.03, 0.9]}}, "dielectric_response": {"method": "Perturbation theory in r²SCAN+rVV10 by our DFT code, on a shifted 2×2×2 mesh, with the ions' part from the harmonic modes at Γ. One soft mode can dominate that part in a cell, so these are medians over every cell.", "known_error": "These weren't themselves checked against measurements. In 356 oxide cells both constants were a median 2% above those of a method in VASP, whose static constant erred by about 25% against measured oxides. That one was 1.6 to 1.8 times too high for five of nine films with much La or Zr, and only 0.4 to 0.6 of the four highest measured constants, those of Nb₂O₅, SrTa₂O₆, LaLuO₃ and a bismuth borate.", "electronic_dielectric_constant": 5.01, "static_dielectric_constant": 23.1, "mean_born_charges_e": {"Hf": 4.74, "La": 4.32, "N": -3.1, "O": -2.57, "Si": 3.38}}, "run_times": ["r²SCAN+rVV10 relaxation, perturbation theory with a field and Allen–Feldman sums in our DFT code, 6 runs (96 to 104 atoms): 788 to 1,210 s each on 16 vCPUs (AMD EPYC)."]}